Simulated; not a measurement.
{"formula": "BaNbAsO6", "space_group": "P312", "property": "relaxed structure and formation energy", "method": {"name": "r²SCAN", "program": "dft", "known_error": "On oxides and halides in our tests, it missed measured formation enthalpies by 0.07 eV per atom and volumes by 1% on average. Its competing phases and elements may have used any of our builds. Put on one zero, their energies agreed within 0.13 meV per atom in nine of ten, but about one magnetic run in fifty ended in another state."}, "notes": ["A learned potential took the relaxation's first steps, and DFT finished it. No distortion of lower symmetry was looked for, except any that an order of spins or orbitals brings, so the crystal may be unstable against one.", "The hull is built from a list of measured and predicted phases of these elements, in the same method. Most of those were relaxed by a learned potential and then loosely by DFT, which in a few left the potential's cell as it was.", "In our tests the cohesive energies of 22 transition metals missed by 0.4 eV per atom on average, and a compound carries its elements' errors in proportion.", "The formation energy is relative to bcc Ba, bcc Nb, black As (not its usual form) and O₂ molecules.", "The gap in r²SCAN is typically 20 to 30% too narrow, by our tests."], "caution": "Some of these results are doubtful; see the notes after them.", "structure": {"cell": {"a": 5.168, "c": 5.723}, "sites": [["Ba", "1a", 0, 0, 0], ["Nb", "1d", "1/3", "2/3", 0.5], ["As", "1f", "2/3", "1/3", 0.5], ["O", "6l", 0.4022, 0.021, 0.3136]], "relaxed_in": "r²SCAN", "before_relaxation": {"source": "a calculated one from the Alexandria database", "space_group": "P312", "cell": {"a": 5.256, "c": 5.77}, "sites": [["Ba", "1a", 0, 0, 0], ["Nb", "1d", "1/3", "2/3", 0.5], ["As", "1f", "2/3", "1/3", 0.5], ["O", "6l", 0.4028, 0.0202, 0.3118]]}}, "values": {"formation_energy_eV_per_atom": -2.457, "energy_above_hull_meV_per_atom": 74, "cohesive_energy_eV_per_atom": 5.61, "band_gap_eV": 2.63, "gap_is_direct": true, "least_direct_gap_eV": 2.63, "density_g_per_cm3": 5.03, "volume_Å3_per_atom": 14.71, "magnetic_order": "none", "dimensions_of_bonding": 3, "is_polar": false, "nearest_neighbours_Å": {"As–O": 1.85, "Nb–O": 1.99, "Ba–O": 2.71}, "neighbours": {"Ba": "6 O at 2.71 Å [BaO₆ octahedron, angles 81 to 102°; 6 more O at 3.62 Å]", "Nb": "6 O at 1.99 Å [NbO₆ octahedron, angles 74 to 100°]", "As": "6 O at 1.85 Å [AsO₆ octahedron, angles 81 to 100°]", "O": "1 As at 1.85 Å, 1 Nb at 1.99 Å (As–O–Nb 102°) and 1 Ba at 2.71 Å"}, "lowest_mixture_of_other_formulas": [{"formula": "Ba2As2O7", "space_group": "P-1", "share_of_atoms": 0.556, "formation_energy_eV_per_atom": -2.28, "structure_is_from": "the Materials Project"}, {"formula": "Nb9O21(AsO4)", "space_group": "C2", "share_of_atoms": 0.353, "formation_energy_eV_per_atom": -2.746, "structure_is_from": "the Materials Project"}, {"formula": "BaNb2O6", "space_group": "P2_1/c", "share_of_atoms": 0.091, "formation_energy_eV_per_atom": -3.121, "structure_is_from": "the Materials Project"}], "energy_above_that_mixture_meV_per_atom": 64}, "notes_on_the_results": {"notes": ["Through its 6 O, Ba shares corners with 6 Nb and 6 As. Through its 6 O, Nb shares edges with 3 As, and corners with 6 Ba. Through its 6 O, As shares edges with 3 Nb, and corners with 6 Ba.", "The crystal lies 74 meV per atom above another structure of this formula, one built by analogy with a form of BaVAsO₆, in space group P2_1/c. That structure has a formation energy of −2.531 eV per atom and 15.6 Å³ per atom, and is listed with 36 atoms in its primitive cell. On its own mesh of k-points, that structure's gap is 4.1 eV in r²SCAN.", "No moments survive from a start with parallel spins.", "The band gap is direct, at Γ."]}, "run_times": {"relaxation_and_ground_state": ["The learned potential PET-MAD, first guess at the structure, which DFT may not use (9 atoms): 9 s on 4 vCPUs (AMD EPYC).", "r²SCAN single point, 2 runs (9 atoms): 6 s (81 k-points, spin-polarised) and 10 s (7×7×7 k-mesh) on 4 vCPUs (AMD EPYC).", "r²SCAN relaxation (9 atoms, 81 k-points, 5 steps): 8 s on 4 vCPUs (AMD EPYC).", "r²SCAN single point with band energies, 2 runs (9 atoms, 81 k-points): 6 s (bands at 3 k-points) and 13 s (bands at 66 k-points) on 4 vCPUs (AMD EPYC).", "Together these used 3.5 vCPU-minutes."]}}